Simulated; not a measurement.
{"formula": "Bi3O4Cl", "space_group": "C2/c", "property": "relaxed structure and ground state", "method": {"name": "r²SCAN", "program": "VASP 6.6.1", "in_general": "The crystal is relaxed with density functional theory in VASP, a plane-wave PAW code, using r²SCAN, a meta-GGA functional, with spin. DFT starts from a learned potential's guess (PET-MAD or PET-OMat) where that lies near the starting structure, and from the starting structure too where the guess goes far. A few collinear magnetic orders are tried wherever a moment survives, and the relaxation keeps the starting symmetry unless such an order lowers it. All this is at 0 K, for perfectly ordered crystals, without zero-point energy, spin–orbit coupling, a Hubbard U or long-range dispersion forces. VASP gives the energies, forces and stresses, and our own optimiser moves the atoms and the cell, with the stress corrected for the finite cutoff.", "caveats": ["Spin–orbit coupling, which is left out, may narrow this gap. In our tests on 266 insulators with bismuth, pooled over methods from PBE and r²SCAN to hybrids and G₀W₀, it took 0.45 eV off the gap in the median, and up to 1.7."]}, "values": {"volume_Å3_per_atom": 19.1, "density_g_per_cm3": 7.89, "formation_energy_eV_per_atom": -1.347, "cohesive_energy_eV_per_atom": 3.76, "band_gap_eV": 2.98, "least_direct_gap_eV": 3.05, "magnetic_order": "none"}, "structure": {"cell": {"a": 19.45, "b": 5.697, "c": 5.732, "beta": 105.78}, "sites": [["Bi", "4e", 0, 0.7047, 0.25], ["Bi", "8f", 0.1455, 0.2053, 0.4365], ["O", "8f", 0.065, 0.4318, 0.484], ["O", "8f", 0.0925, 0.039, 0.1078], ["Cl", "4c", 0.25, 0.25, 0]], "relaxed_in": "r²SCAN", "starting_structure": "a measured one from the Crystallography Open Database", "before_relaxation": {"space_group": "C2/c", "cell": {"a": 19.281, "b": 5.648, "c": 5.695, "beta": 105.65}, "sites": [["Bi", "4e", 0, 0.7075, 0.25], ["Bi", "8f", 0.1466, 0.2078, 0.4332], ["O", "8f", 0.0651, 0.4337, 0.4794], ["O", "8f", 0.0931, 0.0381, 0.1074], ["Cl", "4c", 0.25, 0.25, 0]]}}, "measured": ["Measured at an unlisted temperature: a = 19.281 Å, b = 5.648 Å, c = 5.695 Å and β = 105.65° (Zeitschrift für Kristallographie - New Crystal Structures 213, 695, 1998; COD 8101670). The relaxed volume is 2.4% larger. In the measured cell, the relaxed fractional coordinates put every atom within 0.04 Å of its measured place."], "notes_on_the_results": {"notes": ["Relaxed Bi₃O₄Cl: space group C2/c, 16 atoms in the primitive cell, 19.10 Å³ per atom, 7.89 g/cm³", "Neighbours: Bi1 has 8 O (4 at 2.21 to 2.36 and 4 at 2.75 to 2.89 Å). Bi2 has 3 O (1 at 2.10, 1 at 2.11 and 1 at 2.12 Å) and 4 Cl at 3.25 to 3.67 Å [distorted BiO₃ trigonal pyramid; 1 more O at 3.35 Å]. O1 has 3 Bi (1 at 2.10, 1 at 2.21 and 1 at 2.36 Å). O2 has 4 Bi (2 at 2.11 to 2.12 and 2 at 2.75 to 2.89 Å, the nearest two 122° apart). Cl has 8 Bi at 3.25 to 3.67 Å. The shortest Bi–Bi distance is 3.69 Å.", "Formation energy: −1.347 eV per atom, from rhombohedral Bi (space group R-3m), O₂ molecules and Cl₂ molecules.", "Magnetism: no moments survive from a start with parallel spins.", "Band gap (r²SCAN): 2.98 eV, indirect, from the zone-boundary point k = (0.5, 0.5, 0) to the zone-boundary point k = (1, 0, 0). The least direct gap is 3.05 eV, at the zone-boundary point k = (1, 0, 0). Spin–orbit coupling, which is left out, may narrow this gap. In our tests on 266 insulators with bismuth, pooled over methods from PBE and r²SCAN to hybrids and G₀W₀, it took 0.45 eV off the gap in the median, and up to 1.7. Here k is in the reciprocal axes of the conventional cell."]}, "run_times": {"this_calculation": ["VASP, r²SCAN single point (16 atoms, 20 k-points, spin-polarised, light settings): 5.7 min on 4 vCPUs (AMD EPYC).", "The learned potential PET-OMat, finite-difference Hessian to precondition DFT's relaxation, 2 runs (16 atoms): 9 to 14 s each on 4 vCPUs (Intel Xeon).", "VASP, r²SCAN relaxation, 2 runs (16 atoms): 7.0 min (64 k-points, 3 steps) and 18 min (20 k-points, 5 steps) on 16 vCPUs (AMD EPYC).", "VASP, r²SCAN single point with band energies (16 atoms, 36 k-points, bands at 127 k-points): 9.9 min on 16 vCPUs (AMD EPYC).", "Together these used 9.6 vCPU-hours."]}}